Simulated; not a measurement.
{"formula": "YPSe3S", "space_group": "P-1", "property": "lattice thermal conductivity", "of": {"temperature_K": 600}, "method": {"name": "the phonons' Boltzmann equation with three-phonon, four-phonon and isotope scattering, and wave-like tunnelling between branches, on forces from r²SCAN+rVV10", "program": "The DFT code, phono3py 4.13 and FourPhonon 1.3, with our own scripts for the force constants", "known_error": "Our test against measurement left out runs that failed such a check."}, "notes": ["Se and S are ordered here on sites with like surroundings, over which a real sample may mix them at random. The conductivity is the ordered model's. Scattering by disorder is left out, so the disordered alloy's may be several times lower, above all where it mixes unlike masses.", "An element's sites are numbered in the order in which the structure lists them.", "Wavevectors q are in the reciprocal axes of the conventional cell.", "The remaining notes are on the crystal's structure and ground state.", "The gap in r²SCAN+rVV10 is typically 20 to 30% too narrow, by our tests."], "caution": "Some of these results are doubtful; see the notes after them.", "values": {"conductivity_W_per_m_K": null}, "structure": {"cell": {"a": 6.588, "b": 6.67, "c": 7.165, "alpha": 87.01, "beta": 87.03, "gamma": 85.32}, "sites": [["Y", "2i", 0.2052, 0.2227, 0.0638], ["P", "2i", 0.3025, 0.754, 0.7974], ["Se", "2i", 0.0904, 0.0224, 0.736], ["Se", "2i", 0.3792, 0.7657, 0.0959], ["Se", "2i", 0.4275, 0.2619, 0.3874], ["S", "2i", 0.1156, 0.5235, 0.7722]], "relaxed_in": "r²SCAN+rVV10", "starting_structure": "a calculated one from the Open Quantum Materials Database"}, "ground_state": {"method": "r²SCAN+rVV10", "program": "dft", "energy_above_hull_meV_per_atom": 11, "magnetic_order": "none"}, "notes_on_the_results": {"notes": ["The conductivity isn't settled, since much of the heat would pass by tunnelling between modes, which this method overestimates in a crystal of weakly bound layers, chains or molecules.", "The solution itself came to 0.55 W/(m K), as a mean over directions. That and the figures below may be far off, and count as no values. The force constants were fitted to the forces in 142 randomly displaced supercells, with Born charges found by perturbation theory with r²SCAN.", "By direction, the solution came to 0.80 W/(m K) along a, 0.56 along b and 0.29 along c. The lowest isn't settled, since much of it is tunnelling between modes, which this method overestimates across weakly bound layers or chains.", "The heat capacity is 1.55 MJ/(m³ K). In displacements as large as classical thermal motion's, the cubic forces are 25% of the harmonic ones. The strongest bonds set that figure, which says little of a loosely held atom. Over all the modes, most of which carry little heat, the phonons' widths are on average 7.8% of their frequencies. Four-phonon collisions make 17% of the scattering of those that carry the heat.", "Half of the heat is carried by phonons below 29 cm⁻¹, and nine tenths below 140, in a spectrum that reaches 529 and whose widest gap runs from 286 to 423. Half is carried by free paths of over 5.7 nm, in modes that hold 0.90% of the heat capacity. Half is carried by phonons that are faster than 1.8 km/s, and half by those that live longer than 3.2 ps. These medians follow whichever modes still carry the heat, so more scattering can raise them.", "By frequency, in steps of 20 cm⁻¹ from zero, the shares of the heat are 21, 46, 11, 5, 2, 2, 3, 2, 3 and 1%, with 4% above 200. By branch, counted from the lowest at each wavevector, the first 6 carry 15, 28, 31, 4, 2 and 1%, and the other 30 together 19%.", "These are the 8 modes with the largest shares of the heat on this mesh of 729 wavevectors, each with its number of equivalent wavevectors, its frequency, speed and lifetime, and their joint share: branch 3 at q = (1/9, 0, 0), ×2, 24 cm⁻¹, 4.1 km/s, 15 ps, 4.8%; branch 3 at q = (0, 0, 1/9), ×2, 13 cm⁻¹, 2.4 km/s, 31 ps, 2.9%; branch 3 at q = (1/9, 0, 1/9), ×2, 23 cm⁻¹, 3.5 km/s, 14 ps, 2.7%; branch 3 at q = (0, 1/9, 0), ×2, 20 cm⁻¹, 3.4 km/s, 11 ps, 2.4%; branch 3 at q = (1/9, 0, −1/9), ×2, 29 cm⁻¹, 3.8 km/s, 9.0 ps, 1.9%; branch 2 at q = (0, 0, 1/9), ×2, 9 cm⁻¹, 1.9 km/s, 27 ps, 1.5%; branch 1 at q = (0, 0, 1/9), ×2, 6 cm⁻¹, 1.4 km/s, 42 ps, 1.4%; branch 3 at q = (0, 1/9, −1/9), ×2, 22 cm⁻¹, 3.1 km/s, 9.5 ps, 1.4%. The modes nearest Γ also stand for the longer waves that the mesh misses, so their shares, and those of the lowest frequencies, depend on the mesh. The four-phonon rates are sampled at random, so the lifetime and share of a mode that is scattered mostly that way can be far off.", "It would be 18% higher without four-phonon scattering, the same with one isotope of each element, and 1% lower by relaxation times, which treat every collision as resisting the flow. Tunnelling between modes gives 31% of it, or 0.17 W/(m K), which is left out of the shares of the heat above. Our own correction for the longest sound waves, which phono3py's mesh samples poorly, gives 9% of the conductivity. In grains of 100 nm, whose walls scatter every phonon, it is 0.50 W/(m K), or 91% as much. That includes 0.17 W/(m K) of tunnelling, which was calculated again with the walls' scattering added to the modes' widths. Of the heat in those grains, tunnelling aside, half is carried below 31 cm⁻¹ and nine tenths below 153, and the lowest three branches carry 71%. Tunnelling isn't calculated again for the mean values without four-phonon scattering and with one isotope of each element, but is held at 0.17 W/(m K).", "By the fitted force constants, the lowest optical mode at Γ is 47 cm⁻¹, with 64% of its kinetic energy on Se (25% on Se3 and 19% on Se2) and 28% on Y; and the lowest mode of the waves that double the cell, at q = (0, 1/2, 0), is 14 cm⁻¹, with 69% of its kinetic energy on Se (33% on Se2 and 22% on Se1) and 21% on Y. Under 40 cm⁻¹ the fit can be off by tens of cm⁻¹, and can hide a weak instability. A mode can be low because its atoms are heavy, so these shares needn't show which atom is held most loosely.", "At 600 K its phonons are strongly damped. Heat then also shifts their frequencies, which is left out, and can change the value by a third or more.", "A separate calculation of its harmonic spectrum, by frozen waves, found no imaginary mode at its own wavevectors.", "The remaining notes are on the crystal's structure and ground state.", "Another structure of this formula, one from OQMD in space group P-1 too but with its atoms arranged differently, lies 9 meV per atom below the crystal."]}, "run_times": {"this_property": ["Drawing of randomly displaced supercells: 2 s on 4 vCPUs (Intel Xeon).", "r²SCAN+rVV10 single point, 146 runs: from 8 s (48 atoms, 4 k-points) to 47 s (60 atoms, 2×2×2 k-mesh) on 16 vCPUs (Intel Xeon), summing to 48 min.", "r²SCAN DFPT permittivity and Born charges with their ground state (12 atoms, 48 k-points, further k-points of its own for the field's response): 63 s on 16 vCPUs (Intel Xeon).", "phono3py and FourPhonon, phonon Boltzmann transport with three-phonon scattering and randomly sampled four-phonon processes, after a fit of force constants to given forces (12 atoms, 729 three-phonon q-points): 7.8 min on 16 vCPUs (Intel Xeon).", "Together these used 15 vCPU-hours."]}}